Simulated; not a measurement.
{"formula": "MnCo3", "space_group": "Pmmn", "property": "plasma frequency and Fermi velocity", "method": {"name": "r²SCAN", "program": "The DFT code and BoltzTraP2 26.3.1", "known_error": "In our tests on 28 metals, its plasma frequencies missed the measured ones by 13% in the median and were mostly too high, most of all in the magnets Fe and FeSn, at 1.7 and 2.6 times the measured."}, "notes": ["BoltzTraP2 interpolated the bands from 896 irreducible k-points. The sums over the Fermi surface are at 300 K, without spin–orbit coupling. The plasma frequency is Drude's, unscreened. All electrons are taken to have one mean free path λ, which isn't calculated. Correlations that make electrons heavier are left out.", "These are the figures of the magnetic order that is given, and can change much with that order.", "The remaining notes are on the crystal's structure and ground state.", "r²SCAN puts the magnetic metals Cr, Fe and Co too low in energy beside many of their compounds, so one that has been made can seem unstable, most of all where that element is among its competing phases.", "r²SCAN can give a metal moments that are too large, or that the real one lacks, and can choose the wrong order."], "caution": "The crystal's structure or ground state is in some doubt; see the notes after the results.", "values": {"plasma_frequency_eV": 5.3, "rms_fermi_velocity_1e5_m_per_s": 3.82, "resistivity_times_mean_free_path_1e-16_ohm_m2": 9.27, "lowest_plasma_frequency_eV": 4.85, "highest_plasma_frequency_eV": 5.6, "resistivity_times_mean_free_path_along_best_axis_1e-16_ohm_m2": 8.26, "resistivity_times_mean_free_path_along_worst_axis_1e-16_ohm_m2": 11.4, "spin_polarisation_of_current_percent": 61}, "structure": {"origin_choice": 2, "cell": {"a": 4.146, "b": 4.825, "c": 4.653}, "sites": [["Mn", "2a", 0.25, 0.25, 0.1247], ["Co", "2b", 0.25, 0.75, 0.1571], ["Co", "4e", 0.25, -0.011, 0.6332]], "relaxed_in": "r²SCAN", "starting_structure": "a calculated one from the Alexandria database"}, "ground_state": {"method": "r²SCAN", "program": "dft", "energy_above_hull_meV_per_atom": 181, "magnetic_order": "ferromagnetic"}, "notes_on_the_results": {"notes": ["The plasma frequency is 5.60 eV along b, 5.40 along c and 4.85 along a, with a root mean square of 5.30.", "The resistivity times λ is 8.26 × 10⁻¹⁶ Ω m² along c, 8.68 along b and 11.4 along a, with a harmonic mean of 9.27.", "The mean plasma frequency is 4.76 eV for the majority spin and 2.33 eV for the minority spin, which add in squares. In these sums the two spins have 0.13 and 0.72 states per eV and atom, with root-mean-square velocities of 8.70 and 1.83 × 10⁵ m/s. With one relaxation time, the current's spin polarisation is 61%, in favour of the majority spin.", "The remaining notes are on the crystal's structure and ground state.", "Another structure of this formula, one from the Materials Project in space group Pm-3m, lies 39 meV per atom below the crystal."]}, "run_times": {"this_property": ["r²SCAN single point with band energies, 7 runs (8 atoms, 972 k-points, spin-polarised): from 19 s (bands at 144 k-points) to 25 s (bands at 366 k-points) on 16 vCPUs (AMD EPYC), summing to 2.6 min.", "BoltzTraP2, band interpolation and Boltzmann transport, 3 runs (8 atoms): from 36 s (18 bands, 896 irreducible k-points) to 38 s (18 bands, 366 irreducible k-points) on 4 vCPUs (AMD EPYC), summing to 1.9 min.", "Together these used 49 vCPU-minutes."]}}